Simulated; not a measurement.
{"formula": "Sc3Hf4ZrN8", "space_group": "R-3m", "property": "optical response and colour of a metal", "method": {"name": "r²SCAN", "program": "dft", "known_error": "In our tests on 21 metals, its reflectance near 633 nm missed the measured one by 4 percentage points in the median, but by 19 to 28 in copper, TiN and AuAl₂, and in an earlier test by 38 in VN."}, "notes": ["The spectrum is that of independent particles, without local fields or spin–orbit coupling. The free electrons' damping isn't calculated, but taken as 0.1 eV. The transitions between bands are smeared by 0.1 eV, and their lifetimes, which would smooth peaks and dips, are left out.", "A reflectance is a flat surface's at normal incidence, and the colour is that of its mirror reflection in daylight. They and ε are means over polarisations. The film is free-standing and has that mean ε, and the sunlight is AM1.5G. The sphere is far smaller than the wavelength, and a value for a range is a mean over photon energy. The dip is the lowest clear local minimum from 390 to 750 nm, and its place is only rough.", "The lowest plasmon is taken as the first energy at which ε₁ rises through zero with an ε₂ under 2, or under 5 if that zero is sharp. The strongest peak of energy loss can lie far higher."], "structure": {"cell": {"a": 6.394, "c": 15.667}, "sites": [["Sc", "9d", 0.5, 0, 0.5], ["Hf", "3a", 0, 0, 0], ["Hf", "9e", 0.5, 0, 0], ["Zr", "3b", 0, 0, 0.5], ["N", "6c", 0, 0, 0.2517], ["N", "18h", 0.1657, 0.8343, 0.0816]], "relaxed_in": "r²SCAN", "starting_structure": "a calculated one from the Alexandria database"}, "values": {"unscreened_plasma_energy_of_free_electrons_eV": 6.71, "least_unscreened_plasma_energy_over_polarisations_eV": 6.59, "polarisation_of_plasmon_and_onset": "none, as they are those of the mean ε", "lowest_plasmon_eV": 2.73, "interband_onset_eV": null, "width_of_clear_window_above_plasmon_eV": 0.26, "reflectance_percent": {"450 nm": 10, "550 nm": 89, "633 nm": 93, "650 nm": 93}, "permittivity_at_633_nm": {"ε1": -8.3, "ε2": 1.0}, "dip_in_reflectance": {"wavelength_nm": 440, "reflectance_percent": 1}, "interband_ε2": {"0.5 eV": 34, "0.75 eV": 9.1, "1 eV": 3.5, "1.25 eV": 1.8, "1.5 eV": 0.97, "2 eV": 0.41, "3 eV": 1.1, "5 eV": 4.3}, "plasmonic_quality_−ε1/ε2_at_633_nm": 8.1, "colour_CIELAB": {"L*": 95, "a*": -17, "b*": 57, "C*": 60}, "sunlight_absorbed_by_an_opaque_piece_percent": 19, "daylight_through_a_10_nm_film_percent": 84, "width_of_hyperbolic_range_eV": 0.0, "absorption_of_a_small_sphere_in_water_um2_per_um3": {"400 to 700 nm": 55, "700 to 1350 nm": 1.2}, "mean_interband_ε2_from_800_to_2500_nm": 6.8}, "ground_state": {"method": "r²SCAN", "program": "dft", "energy_above_hull_meV_per_atom": 10, "magnetic_order": "none"}, "notes_on_the_results": {"notes": ["The free electrons' plasma energy is 6.71 eV (6.6 across c and 6.9 along c). With the transitions between bands, the lowest plasmon lies at 2.73 eV, where the mean ε₁ rises through zero and ε₂, with the free electrons' part, is 0.43. By axis, the lowest plasmons are: 2.72 eV across c and 2.73 eV along c.", "The mean ε₂ of the transitions between bands is already over 1 at 0.3 eV, the lowest energy that is looked at, so no onset is given. But it falls under 1 higher up. Counting only energies below 5 eV, it stays there longest from 1.49 eV, and that stretch ends at 2.99 eV. It stays under 1 from the plasmon up to 2.99 eV, which is a clear window of 0.26 eV.", "Between 0.5 and 5 eV, a small sphere of it in water absorbs with its most prominent peak at 2.33 eV, where its cross-section for each volume is 407 μm² per μm³ and ε is −3.5 + 0.53i. The sphere's plasmon needs ε₁ near −3.5 and a small ε₂."]}, "run_times": {"this_property": ["r²SCAN single point with independent-particle optics (16 atoms, 7×7×7 k-mesh, 197 bands, k·p interpolation between the k-points): 3.1 min on 4 vCPUs (AMD EPYC)."]}}